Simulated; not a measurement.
{"formula": "Rh4CuZn5", "space_group": "P4/mmm", "property": "plasma frequency and Fermi velocity", "method": {"name": "r²SCAN", "program": "The DFT code and BoltzTraP2 26.3.1", "known_error": "In our tests on 28 metals, its plasma frequencies missed the measured ones by 13% in the median and were mostly too high, most of all in the magnets Fe and FeSn, at 1.7 and 2.6 times the measured."}, "notes": ["BoltzTraP2 interpolated the bands from 162 irreducible k-points. The sums over the Fermi surface are at 300 K, without spin–orbit coupling. The plasma frequency is Drude's, unscreened. All electrons are taken to have one mean free path λ, which isn't calculated. Correlations that make electrons heavier are left out."], "values": {"plasma_frequency_eV": 5.83, "rms_fermi_velocity_1e5_m_per_s": 6.87, "resistivity_times_mean_free_path_1e-16_ohm_m2": 10.5, "lowest_plasma_frequency_eV": 4.72, "highest_plasma_frequency_eV": 6.31, "resistivity_times_mean_free_path_along_best_axis_1e-16_ohm_m2": 8.62, "resistivity_times_mean_free_path_along_worst_axis_1e-16_ohm_m2": 18.4}, "structure": {"cell": {"a": 3.005, "c": 14.554}, "sites": [["Rh", "2g", 0, 0, 0.1938], ["Rh", "2g", 0, 0, 0.3987], ["Cu", "1a", 0, 0, 0], ["Zn", "1d", 0.5, 0.5, 0.5], ["Zn", "2h", 0.5, 0.5, 0.0973], ["Zn", "2h", 0.5, 0.5, 0.2976]], "relaxed_in": "r²SCAN", "starting_structure": "a calculated one from the Alexandria database"}, "ground_state": {"method": "r²SCAN", "program": "dft", "energy_above_hull_meV_per_atom": 29, "magnetic_order": "none"}, "notes_on_the_results": {"notes": ["The plasma frequency is 6.31 eV in the ab plane and 4.72 along c, with a root mean square of 5.83. On their own k-mesh, these sums have 0.36 states per eV and atom at the Fermi level.", "The resistivity times λ is 8.62 × 10⁻¹⁶ Ω m² in the ab plane and 18.4 along c, with a harmonic mean of 10.5."]}, "run_times": {"this_property": ["r²SCAN single point with band energies (10 atoms, 324 k-points, bands at 77 k-points): 20 s on 4 vCPUs (AMD EPYC).", "r²SCAN single point with band energies, 2 runs (10 atoms, 324 k-points): 8 s (bands at 162 k-points) and 13 s (bands at 320 k-points) on 16 vCPUs (AMD EPYC).", "BoltzTraP2, band interpolation and Boltzmann transport, 2 runs (10 atoms, 11 bands): 9 s (162 irreducible k-points) and 12 s (77 irreducible k-points) on 4 vCPUs (AMD EPYC).", "Together these used 8.3 vCPU-minutes."]}}